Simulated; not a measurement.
{"formula": "LaYRh6B4", "space_group": "Pmmm", "property": "optical response and colour of a metal", "method": {"name": "r²SCAN", "program": "dft", "known_error": "In our tests on 21 metals, its reflectance near 633 nm missed the measured one by 4 percentage points in the median, but by 19 to 28 in copper, TiN and AuAl₂, and in an earlier test by 38 in VN."}, "notes": ["The spectrum is that of independent particles, without local fields or spin–orbit coupling. The free electrons' damping isn't calculated, but taken as 0.1 eV. The transitions between bands are smeared by 0.1 eV, and their lifetimes, which would smooth peaks and dips, are left out.", "A reflectance is a flat surface's at normal incidence, and the colour is that of its mirror reflection in daylight. They and ε are means over polarisations. The film is free-standing and has that mean ε, and the sunlight is AM1.5G. The sphere is far smaller than the wavelength, and a value for a range is a mean over photon energy.", "r²SCAN misplaces the f levels of La, so the transitions from or to them are unreliable.", "The lowest plasmon is taken as the first energy at which ε₁ rises through zero with an ε₂ under 2, or under 5 if that zero is sharp. The strongest peak of energy loss can lie far higher. Over 8 eV ε₁ often grazes zero, so the plasmon can be many eV wide, and another zero could have counted. Its energy hasn't been tested against measurement."], "values": {"unscreened_plasma_energy_of_free_electrons_eV": 4.52, "least_unscreened_plasma_energy_over_polarisations_eV": 2.61, "polarisation_of_plasmon_and_onset": "along a", "lowest_plasmon_eV": 12.71, "interband_onset_eV": null, "reflectance_percent": {"450 nm": 45, "550 nm": 50, "633 nm": 56, "650 nm": 58}, "permittivity_at_633_nm": {"ε1": -2.2, "ε2": 17}, "interband_ε2": {"0.5 eV": 40, "0.75 eV": 34, "1 eV": 26, "1.25 eV": 28, "1.5 eV": 26, "2 eV": 16, "3 eV": 14, "5 eV": 9.0}, "plasmonic_quality_−ε1/ε2_at_633_nm": 0.13, "colour_CIELAB": {"L*": 76, "a*": 3, "b*": 6, "C*": 7}, "sunlight_absorbed_by_an_opaque_piece_percent": 41, "daylight_through_a_10_nm_film_percent": 30, "width_of_hyperbolic_range_eV": 0.0, "absorption_of_a_small_sphere_in_water_um2_per_um3": {"400 to 700 nm": 17, "700 to 1350 nm": 4.2}, "mean_interband_ε2_from_800_to_2500_nm": 30}, "structure": {"cell": {"a": 3.118, "b": 5.447, "c": 9.44}, "sites": [["La", "1a", 0, 0, 0], ["Y", "1g", 0, 0.5, 0.5], ["Rh", "1d", 0.5, 0, 0.5], ["Rh", "1f", 0.5, 0.5, 0], ["Rh", "4v", 0.5, 0.2531, 0.255], ["B", "2q", 0, 0, 0.3342], ["B", "2r", 0, 0.5, 0.1677]], "relaxed_in": "r²SCAN", "starting_structure": "a calculated one from the Materials Project"}, "ground_state": {"method": "r²SCAN", "program": "dft", "energy_above_hull_meV_per_atom": 20, "magnetic_order": "none"}, "notes_on_the_results": {"notes": ["The free electrons' plasma energy is 4.52 eV (6.8 along a, 2.6 along b and 2.7 along c). The plasmon is given for light polarised along a, where the crystal conducts best. That polarisation's ε₁ first rises through zero at 2.63 eV, but with an ε₂ of 7.6 that is too damped to count as a plasmon. The lowest zero that is sharp, or has little loss, is the plasmon at 12.71 eV.", "Up to 8 eV, the mean ε₂ of the transitions between bands has a local peak of 8.6 at 6.6 eV. For light polarised along a, the ε₂ of the transitions between bands is already over 1 at 0.3 eV, the lowest energy that is looked at, so no onset is given. A clear window, in which it stays under 1 just above the plasmon, is looked for only where the plasmon lies under 5 eV.", "At 633 nm, by axis, ε is −8.9 + 11i along a, 1.2 + 20i along b and 1.3 + 19i along c. Depending on the polarisation, it reflects 65% along a, 52% along b and 52% along c, a contrast of 13 points.", "The absorption of a small sphere of it in water has no strong, clear peak between 0.5 and 5 eV, but rises to 49 μm² per μm³ by 5 eV. The sphere's plasmon needs ε₁ near −3.5 and a small ε₂.", "From 0.49 eV to 2.63 eV, ε₁ is negative for one polarisation and positive for another, and that is the widest of several such stretches. But to count as hyperbolic it has to be larger in size than ε₂ in both, and no such range is 0.05 eV wide. Within that stretch it comes nearest at 1.08 eV, where ε is −44 + 19i along a, 17 + 30i along b and 19 + 30i along c."]}, "run_times": {"this_property": ["r²SCAN single point with independent-particle optics (12 atoms, 360 k-points, 180-point k-mesh for the optics, 171 bands, k·p interpolation between the k-points): 2.2 min on 4 vCPUs (AMD EPYC)."]}}